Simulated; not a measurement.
{"fragment": "Hf(HN(CH3)2)(N(CH3)2)2(NH2)Cp", "formula": "HfC11H26N4", "abbreviations": {"Cp": "cyclopentadienyl, C5H5"}, "face": "HfN(100)", "about": "Part of a network of reactions for the thermal atomic layer deposition of HfN on itself. The slab was cut from the crystal at rev-vdW-DF2's lattice (a = 4.529 Å), and is 6.9 Å thick, with its lowest 50% of atoms held and Hf and N outermost. In rev-vdW-DF2 it had the lowest surface energy of 6 endings with the film's own formula, of 6 low-index faces that aren't polar, each in its smallest cell. In rev-vdW-DF2's tests of this slab with Cl, CO and an adatom, a finer k-mesh than the energies' moved an energy of adsorption by up to 0.02 eV (1.1%), a wider cell (where the site was the same) by 0.01 eV (0.6%), and more held layers by 0.07 eV (3.0%), where the percentages are of those energies' mean size. Its low work function can bring the program's warning of density in the vacuum, but 7.5 Å more vacuum moved the energies of NH₃, NH₂ and Br by at most 0.001 eV (0.1% of their binding). Vibrations are taken on a rigid slab, so by the reduced mass the stretch of a bond to one of its N, other than H's, can be a quarter or more too low.", "method": "Plane-wave PAW DFT. rev-vdW-DF2 made the structures and vibrations, from starts that learned potentials proposed, and r²SCAN+rVV10, optB88-vdW and RPBE are single points on those structures. optB88-vdW is close kin to rev-vdW-DF2, so their agreement shows little, and RPBE has no dispersion, so it binds large fragments too weakly. A star marks what is adsorbed. Each fragment is alone in its cell on a clean face, where a film that grows is crowded and rough. Energies are electronic, with no zero-point energy unless they say so. The slab is Hf60N60, with its lowest 60 atoms held, in a cell of 1.54 nm² by 27.5 Å, with a dipole correction. Its k-mesh is 2×2 shifted for structures and 3×3 shifted for energies, which are extrapolated from a Gaussian smearing of 0.2 eV. Each energy had a search for lower electronic states. rev-vdW-DF2's also tested for a magnet, and the other methods have spin only where it found one. Free molecules and solids were relaxed in rev-vdW-DF2 too, in cells and meshes of their own, and each method has one cutoff for them and the slab. Atoms count as bonded within 1.22 times the sum of their covalent radii plus 0.1 Å, and hollows of different stacking aren't told apart. Wavenumbers are with the slab held still, so by the reduced mass the stretch of a bond to one of its atoms is too low, by up to about half where that atom is much the lighter.", "search": "The learned potential PET-MAD relaxed 112 starts, which were made by docking it at random sites. It then tried 96 changes to the lowest. Another learned potential relaxed 144 more starts. DFT relaxed 2 of the proposed structures.", "known_errors": ["Against 9 binding energies of H, O and small molecules on Ru, Rh and Ir, derived from measurements, the mean absolute error was 0.33 eV (29% of the mean size) in rev-vdW-DF2, 0.49 (43%) in r²SCAN+rVV10, 0.33 (29%) in optB88-vdW and 0.29 (25%) in RPBE. In rev-vdW-DF2, all of them were too strong. RPBE's error is mostly that of NH₃ and two alkanes, which it binds too weakly or not at all. In rev-vdW-DF2, 7 differences between them of over 0.2 eV (0.61 on average) were 25% off, and 100% had the right sign. So rev-vdW-DF2 missed our pass mark (0.2 eV and 25%, with differences under 50% off and 85% right in sign). Trends between faces are barely tested. No measured case had a halogen, a precursor or a large ligand, or was on Mo or a compound.", "In all 26 whole reactions that were checked against tabulated enthalpies (of metal halides, carbonyls and RuO₄), all four methods put the way from the gaseous precursor to the film too far uphill, by a mean 1.6 to 1.9 eV a molecule (47% to 57% of the mean size). Their spread doesn't show this error, and how it's shared among the steps is unknown.", "A random 75 early fragments were searched again, about three times as hard and from another seed. In rev-vdW-DF2 that found a state over 0.1 eV lower (3% of a mean formation energy) in 6 of them, by at most 0.8 eV. The larger ones among them had had about 50 to 65 starts on PET-MAD, where later ones have 112."], "first_starts_that_became_something_else_on_PET-MAD": {"Hf(N(CH3)2)2(NH2)(Cp)* + HN(CH3)2*": 24, "Hf(HN(CH3)2)(N(CH3)2)(NH2)(Cp)* + N(CH3)2*": 6, "Hf(cyclo[CH(N(CH3)2)CHCHCHCH])(HN(CH3)2)(N(CH3)2)(NH2)*": 1}, "formation_energy_eV": {"reaction": "Hf(solid) + 11 CH4(g) + 4 NH3(g) → Hf(HN(CH3)2)(N(CH3)2)2(NH2)(Cp)* + 15 H2(g)", "rev-vdW-DF2": 5.4, "r²SCAN+rVV10": 5.87, "optB88-vdW": 4.7, "RPBE": 11.22, "range": "6.52 eV, 96% of their mean size (1.17 eV without RPBE)", "signs": "agree"}, "in_rev-vdW-DF2": {"bonded": "Hf to 4 Hf and 1 N; N to 1 Hf (×3); C to 1 Hf", "bonds_to_the_slab_Å": {"Hf1–N(s)": [2.2], "Hf1–Hf(s)": [3.19, 3.21, 3.23, 3.28], "N16–Hf(s)": [2.33], "N25–Hf(s)": [2.33], "C30–Hf(s)": [2.6], "N40–Hf(s)": [2.25]}, "own_bonds_Å": {"Hf1–N6": 2.66, "C2–N6": 1.47, "N6–C8": 1.47, "Hf1–N16": 2.33, "C12–N16": 1.47, "N16–C17": 1.47, "Hf1–N25": 2.35, "C21–N25": 1.47, "N25–C26": 1.47, "Hf1–C32": 2.5, "C30–C32": 1.45, "C32–C34": 1.42, "C34–C36": 1.4, "C30–C38": 1.44, "C36–C38": 1.4, "Hf1–N40": 2.23}, "bader_charge_e": -0.9, "bader_charges_e": {"Hf1": 2.01, "C2": 0.31, "N6": -0.98, "C8": 0.32, "C12": 0.31, "N16": -1.21, "C17": 0.28, "C21": 0.3, "N25": -1.2, "C26": 0.29, "C30": -0.31, "C32": -0.26, "C34": -0.06, "C36": -0.05, "C38": -0.1, "N40": -1.3}, "work_function_eV": {"clean": 2.87, "with_it": 2.28}, "d_band_centre_of_the_bonded_atoms_when_clean_eV": 1.44, "largest_move_of_a_slab_atom_Å": 0.16, "wavenumbers_cm-1": "58 62 72 84 102 107 113 118 125 127 138 142 151 160 182 202 203 209 221 229 231 238 241 249 255 263 273 312 317 333 345 365 400 407 408 434 443 471 486 498 585 595 608 631 648 706 711 743 817 842 861 870 890 899 958 970 984 996 1013 1023 1039 1053 1059 1060 1063 1080 1084 1099 1107 1109 1110 1174 1188 1195 1203 1232 1300 1337 1360 1363 1386 1393 1395 1400 1406 1409 1412 1415 1420 1422 1425 1434 1447 1448 1452 1457 1460 1464 1470 1503 2741 2770 2793 2797 2849 2862 2884 2890 2900 2905 2905 2993 3005 3011 3012 3021 3039 3045 3054 3063 3093 3112 3123 3325 3361 3390", "poses_and_their_eV_above_it_on_the_structures_mesh": [["Hf to 4 Hf and 1 N; N to 1 Hf (×3); C to 1 Hf", 0.0], ["Hf to 4 Hf and 1 N; N to 1 Hf (×3); C to 1 Hf (×2)", 0.06]], "structure_Å": "Hf1 0.00 0.00 2.29; C2 -0.72 -0.86 5.81; H3 -0.98 -1.84 5.39; H4 0.33 -0.89 6.14; H5 -1.36 -0.67 6.69; N6 -0.88 0.19 4.79; H7 -1.87 0.18 4.50; C8 -0.62 1.50 5.39; H9 -1.11 1.61 6.38; H10 -0.98 2.30 4.73; H11 0.47 1.63 5.52; C12 0.44 3.35 2.77; H13 -0.62 3.45 2.47; H14 0.99 4.22 2.32; H15 0.53 3.50 3.86; N16 1.03 2.09 2.33; C17 2.41 2.09 2.83; H18 2.45 2.14 3.93; H19 2.95 1.20 2.51; H20 2.96 2.99 2.46; C21 -2.65 -1.96 2.87; H22 -3.19 -2.89 2.58; H23 -2.69 -1.93 3.98; H24 -3.23 -1.12 2.47; N25 -1.28 -1.97 2.35; C26 -0.67 -3.22 2.84; H27 -1.26 -4.10 2.48; H28 0.36 -3.33 2.50; H29 -0.68 -3.29 3.95; C30 2.41 -1.54 2.54; H31 2.18 -2.49 2.02; C32 1.69 -1.15 3.74; H33 0.82 -1.69 4.09; C34 2.62 -0.53 4.61; H35 2.40 -0.12 5.60; C36 3.88 -0.51 4.00; H37 4.79 -0.07 4.41; C38 3.78 -1.15 2.75; H39 4.63 -1.47 2.14; N40 -1.92 1.14 2.24; H41 -1.90 2.09 2.63; H42 -2.77 0.71 2.61; Hf(s) -2.02 1.17 -0.01; Hf(s) 1.12 1.93 0.01; Hf(s) -1.21 -1.96 0.02; Hf(s) 1.93 -1.18 0.01; N(s) -0.06 0.00 0.09"}, "run_times": ["a search for a fragment's poses with the learned potential PET-MAD (162 atoms): 2,244 s on 16 vCPUs (AMD EPYC).", "relaxations with a learned potential, and not DFT (162 atoms): 64 s on one shared H100.", "rev-vdW-DF2 relaxation of a slab, 3 runs (120 to 162 atoms): 125 to 1,734 s each on 16 vCPUs (AMD EPYC, Intel Xeon).", "a run of the DFT code that needed more memory, 3 runs (120 to 162 atoms): 243 to 345 s each on 16 vCPUs (AMD EPYC).", "rev-vdW-DF2 single point on a slab, with a search for lower electronic states, 3 runs (120 to 162 atoms): 754 to 1,102 s each on 32 vCPUs (AMD EPYC, Intel Xeon).", "r²SCAN+rVV10 single point on a slab, with a search for lower electronic states, 2 runs (120 to 162 atoms): 581 to 994 s each on 16 vCPUs (AMD EPYC, Intel Xeon).", "optB88-vdW single point on a slab, with a search for lower electronic states, 2 runs (120 to 162 atoms): 323 to 500 s each on 16 vCPUs (Intel Xeon).", "RPBE single point on a slab, with a search for lower electronic states, 2 runs (120 to 162 atoms): 191 to 226 s each on 16 vCPUs (AMD EPYC, Intel Xeon).", "rev-vdW-DF2 single point on a slab, with a search for lower electronic states (120 atoms): 122 s on 16 vCPUs (AMD EPYC).", "rev-vdW-DF2 force constants of an adsorbate by finite differences in the DFT code, 7 runs (162 atoms): 1,798 to 5,997 s each on 16 vCPUs (AMD EPYC, Intel Xeon)."]}